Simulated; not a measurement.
{"fragment": "Mo(OH)Cl4", "formula": "MoHOCl4", "face": "Mo₅Si₃(110)", "about": "Part of a network of reactions for the thermal atomic layer deposition of Mo5Si3 on itself. The slab was cut from the crystal at rev-vdW-DF2's lattice (a = 9.661, c = 4.905 Å), and is 6.8 Å thick, with its lowest 39% of atoms held and Si outermost. In rev-vdW-DF2 it had the lowest surface energy of 18 endings of 3 low-index faces that aren't polar, each in its smallest cell, at chemical potentials midway between those of the film's equilibria with its two neighbouring solids. In rev-vdW-DF2's tests of this slab with Cl, CO and an adatom, a finer k-mesh than the energies' moved an energy of adsorption by up to 0.01 eV (0.7%), a wider cell (where the site was the same) by 0.010 eV (0.5%), and more held layers by 0.11 eV (5.8%), where the percentages are of those energies' mean size.", "method": "Plane-wave PAW DFT. rev-vdW-DF2 made the structures and vibrations, from starts that learned potentials proposed, and r²SCAN+rVV10, optB88-vdW and RPBE are single points on those structures. optB88-vdW is close kin to rev-vdW-DF2, so their agreement shows little, and RPBE has no dispersion, so it binds large fragments too weakly. A star marks what is adsorbed. Each fragment is alone in its cell on a clean face, where a film that grows is crowded and rough. Energies are electronic, with no zero-point energy unless they say so. The slab is Mo30Si24, with its lowest 21 atoms held, in a cell of 1.01 nm² by 22.5 Å, with a dipole correction. Its k-mesh is 2×2 shifted for structures and 3×3 for energies, which are extrapolated from a Gaussian smearing of 0.2 eV. Each energy had a search for lower electronic states. rev-vdW-DF2's also tested for a magnet, and the other methods have spin only where it found one. Free molecules and solids were relaxed in rev-vdW-DF2 too, in cells and meshes of their own, and each method has one cutoff for them and the slab. Atoms count as bonded within 1.22 times the sum of their covalent radii plus 0.1 Å, and hollows of different stacking aren't told apart. Wavenumbers are with the slab held still, so by the reduced mass the stretch of a bond to one of its atoms is too low, by up to about half where that atom is much the lighter.", "search": "The learned potential PET-MAD relaxed 112 starts, which were made by docking it at random sites. It then tried 96 changes to the lowest. Another learned potential relaxed 144 more starts. DFT relaxed 3 of the proposed structures.", "known_errors": ["Against 9 binding energies of H, O and small molecules on Ru, Rh and Ir, derived from measurements, the mean absolute error was 0.33 eV (29% of the mean size) in rev-vdW-DF2, 0.49 (43%) in r²SCAN+rVV10, 0.33 (29%) in optB88-vdW and 0.29 (25%) in RPBE. In rev-vdW-DF2, all of them were too strong. RPBE's error is mostly that of NH₃ and two alkanes, which it binds too weakly or not at all. In rev-vdW-DF2, 7 differences between them of over 0.2 eV (0.61 on average) were 25% off, and 100% had the right sign. So rev-vdW-DF2 missed our pass mark (0.2 eV and 25%, with differences under 50% off and 85% right in sign). Trends between faces are barely tested. No measured case had a halogen, a precursor or a large ligand, or was on Mo or a compound.", "In all 26 whole reactions that were checked against tabulated enthalpies (of metal halides, carbonyls and RuO₄), all four methods put the way from the gaseous precursor to the film too far uphill, by a mean 1.6 to 1.9 eV a molecule (47% to 57% of the mean size). Their spread doesn't show this error, and how it's shared among the steps is unknown.", "A random 75 early fragments were searched again, about three times as hard and from another seed. In rev-vdW-DF2 that found a state over 0.1 eV lower (3% of a mean formation energy) in 6 of them, by at most 0.8 eV. The larger ones among them had had about 50 to 65 starts on PET-MAD, where later ones have 112."], "first_starts_that_became_something_else_on_PET-MAD": {"Mo(OH)Cl3* + Cl*": 40, "Mo(OH)Cl2* + 2 Cl*": 25, "Mo(OH)Cl* + 3 Cl*": 5, "MoCl3* + OH* + Cl*": 2, "others": 1}, "formation_energy_eV": {"reaction": "Mo(solid) + 4 HCl(g) + H2O(g) → Mo(OH)Cl4* + 2.5 H2(g)", "rev-vdW-DF2": -4.65, "r²SCAN+rVV10": -5.04, "optB88-vdW": -4.88, "RPBE": -2.51, "range": "2.53 eV, 59% of their mean size (0.39 eV without RPBE)", "signs": "agree"}, "in_rev-vdW-DF2": {"bonded": "Mo to 3 Mo and 3 Si; Cl to 2 Mo (×2); Cl to 1 Si; O to 1 Si", "bonds_to_the_slab_Å": {"Mo1–Si(s)": [2.61, 2.61, 2.68], "Mo1–Mo(s)": [3.15, 3.28, 3.37], "Cl2–Mo(s)": [2.47, 2.56], "Cl3–Mo(s)": [2.45, 2.55], "Cl5–Si(s)": [2.31], "O6–Si(s)": [1.76]}, "own_bonds_Å": {"Mo1–Cl2": 2.54, "Mo1–Cl3": 2.59, "Mo1–Cl4": 2.36, "Mo1–Cl5": 2.59, "Mo1–O6": 2.24, "O6–H7": 0.98}, "bader_charge_e": -1.79, "bader_charges_e": {"Mo1": 1.09, "Cl2": -0.52, "Cl3": -0.51, "Cl4": -0.51, "Cl5": -0.59, "O6": -1.31, "H7": 0.58}, "work_function_eV": {"clean": 4.92, "with_it": 5.25}, "d_band_centre_of_the_bonded_atoms_when_clean_eV": -0.34, "largest_move_of_a_slab_atom_Å": 0.15, "poses_and_their_eV_above_it_on_the_structures_mesh": [["Mo to 3 Mo and 3 Si; Cl to 2 Mo (×2); Cl to 1 Si; O to 1 Si", 0.0], ["Mo to 3 Mo and 3 Si; Cl to 1 Si (×2); Cl to 2 Mo; O to 2 Mo", 0.5], ["Mo to 2 Mo and 3 Si; Cl to 1 Mo (×2); Cl to 2 Mo; O to 1 Si", 0.63]], "structure_Å": "Mo1 0.00 0.00 1.16; Cl2 2.51 -0.39 1.20; Cl3 -0.67 2.50 1.17; Cl4 0.31 0.56 3.43; Cl5 -0.12 -2.32 2.29; O6 -2.15 -0.20 1.77; H7 -2.14 -0.92 2.43; Mo(s) -0.75 -0.69 -2.05; Si(s) 0.93 1.07 -1.03; Mo(s) -1.79 1.81 -0.91; Mo(s) 1.85 -1.55 -0.87; Si(s) -2.37 -0.66 0.08; Si(s) -0.57 -2.29 0.03; Mo(s) 3.65 0.43 -0.94; Mo(s) 0.06 3.75 -0.93"}, "run_times": ["a search for a fragment's poses with the learned potential PET-MAD (61 atoms): 702 s on 16 vCPUs (Intel Xeon).", "relaxations with a learned potential, and not DFT (61 atoms): 24 s on one shared H100.", "rev-vdW-DF2 relaxation of a slab, 4 runs (54 to 61 atoms): 20 to 223 s each on 16 vCPUs (AMD EPYC, Intel Xeon).", "rev-vdW-DF2 single point on a slab, with a search for lower electronic states, 3 runs (54 to 61 atoms): 14 to 140 s each on 16 vCPUs (AMD EPYC, Intel Xeon).", "r²SCAN+rVV10 single point on a slab, with a search for lower electronic states, 2 runs (54 to 61 atoms): 105 to 120 s each on 16 vCPUs (AMD EPYC, Intel Xeon).", "optB88-vdW single point on a slab, with a search for lower electronic states, 2 runs (54 to 61 atoms): 19 to 41 s each on 16 vCPUs (AMD EPYC, Intel Xeon).", "RPBE single point on a slab, with a search for lower electronic states, 2 runs (54 to 61 atoms): 16 to 85 s each on 16 vCPUs (AMD EPYC, Intel Xeon).", "rev-vdW-DF2 force constants of an adsorbate by finite differences in the DFT code, 2 runs (61 atoms): 272 to 282 s each on 16 vCPUs (AMD EPYC, Intel Xeon)."]}